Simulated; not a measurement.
{"formula": "C8H21O4PS", "space_group": "P-1", "property": "effective masses", "method": {"name": "r²SCAN+rVV10 without spin–orbit coupling or phonons, as the bare bands' conductivity masses, averaged over each edge's carriers at 300 K", "program": "The DFT code and BoltzTraP2 26.3.1"}, "notes": ["A carrier's mass is the harmonic mean over directions.", "The distance to the next band is the least at one k-point, among the states within 0.1 eV of the edge.", "A density-of-states mass gives the effective density of states at 300 K, and can lie under the conductivity mass where a band isn't parabolic.", "Values are capped at 50 mₑ. A heavier mass is only rough, and the interpolation's noise can make it far too light.", "Coordinates of k are in the reciprocal axes of the conventional cell.", "The remaining notes are on the crystal's structure and ground state.", "In a crystal of molecules, the gap in r²SCAN+rVV10 was typically 35 to 45% narrower than by G₀W₀ in our tests."], "caution": "Some of these results are doubtful; see the notes after them.", "values": {"electron_mass_mₑ": 2.9, "electron_masses_by_direction_mₑ": {"at 3° from [01−1]": 1.8, "at 5° from [011]": 2.9, "at 5° from the normal to the bc plane": 8.1}, "electron_density_of_states_mass_mₑ": 2.7, "effective_density_of_conduction_states_at_300_K_per_cm3": 1.1e+20, "conduction_bottom_at": "zone-boundary point k = (0.5, 0, 0)", "distance_to_the_next_conduction_band_eV": 0.41, "hole_mass_mₑ": "over 50", "hole_masses_by_direction_mₑ": {"at 17° from [110]": 31, "at 20° from [111]": "over 50", "at 14° from [1−10]": "over 50"}, "hole_density_of_states_mass_mₑ": 19, "effective_density_of_valence_states_at_300_K_per_cm3": 2.1e+21, "valence_top_at": "zone-boundary point k = (−0.5, 0.5, 0.5)", "distance_to_the_next_valence_band_eV": 0.01}, "structure": {"cell": {"a": 8.075, "b": 8.851, "c": 9.424, "alpha": 91.01, "beta": 109.32, "gamma": 112.65}, "sites": [["C", "2i", 0.1011, 0.2519, 0.1436], ["C", "2i", 0.0997, 0.3694, 0.4386], ["C", "2i", 0.155, 0.972, 0.7177], ["C", "2i", 0.2231, 0.6861, 0.842], ["C", "2i", 0.2174, 0.4305, 0.1307], ["C", "2i", 0.2755, 0.3372, 0.526], ["C", "2i", 0.2855, 0.0928, 0.8668], ["C", "2i", 0.3795, 0.72, 0.7747], ["H", "2i", 0, 0.1807, 0.0308], ["H", "2i", 0.0056, 0.3479, 0.5042], ["H", "2i", 0.0366, 0.0053, 0.655], ["H", "2i", 0.1256, 0.4961, 0.0884], ["H", "2i", 0.1423, 0.5525, 0.8337], ["H", "2i", 0.1414, 0.4974, 0.417], ["H", "2i", 0.1934, 0.1883, 0.1951], ["H", "2i", 0.2343, 0.9715, 0.6434], ["H", "2i", 0.2042, 0.0998, 0.9369], ["H", "2i", 0.2356, 0.2092, 0.5445], ["H", "2i", 0.2827, 0.7423, 0.9622], ["H", "2i", 0.2882, 0.4303, 0.0501], ["H", "2i", 0.319, 0.669, 0.6536], ["H", "2i", 0.3265, 0.5022, 0.2402], ["H", "2i", 0.354, 0.2166, 0.8419], ["H", "2i", 0.3517, 0.417, 0.6371], ["H", "2i", 0.3756, 0.3632, 0.466], ["H", "2i", 0.3991, 0.0566, 0.9329], ["H", "2i", 0.4681, 0.8524, 0.7883], ["H", "2i", 0.4744, 0.6619, 0.8334], ["H", "2i", 0.5, 0.8567, 0.4874], ["P", "2i", 0.0449, 0.7608, 0.7444], ["O", "2i", 0.0506, 0.7292, 0.268], ["O", "2i", 0.3112, 0.88, 0.1795], ["O", "2i", 0.289, 1.0064, 0.4001], ["O", "2i", 0.3729, 0.7685, 0.4192], ["S", "2i", 0.2478, 0.8505, 0.3078]], "relaxed_in": "r²SCAN+rVV10", "starting_structure": "a measured one from the Crystallography Open Database"}, "ground_state": {"method": "r²SCAN+rVV10", "program": "dft", "energy_above_hull_meV_per_atom": 115, "magnetic_order": "none"}, "notes_on_the_results": {"notes": ["Holes, whose edge lies at the zone-boundary point k = (−0.5, 0.5, 0.5): 30.9 mₑ at 17° from [110], 52 at 20° from [111] and 2700 at 14° from [1−10], with a harmonic mean of 58. Their density-of-states mass, with all bands and valleys, is 18.8 mₑ. At the edge's own wavevector, the next band lies 0.05 eV lower. Among the states within 0.1 eV of the edge, that vertical distance falls to about 0.01 eV.", "The remaining notes are on the crystal's structure and ground state.", "Its volume ends 5% smaller than in the measured structure from which it began. The calculation leaves out thermal and zero-point expansion."], "on_the_method": {"known_error": "We have no test on crystals of molecules or on bands as narrow as its holes', whose masses depend strongly on the functional, and whose real carriers often hop as small polarons."}}, "run_times": {"this_property": ["r²SCAN+rVV10 single point with band energies, 5 runs (70 atoms, 18 k-points): from 17 s (bands at 51 k-points) to 61 s (bands at 320 k-points) on 16 vCPUs (Intel Xeon), summing to 3.2 min.", "BoltzTraP2, band interpolation and Boltzmann transport (70 atoms, 6 bands, 360 irreducible k-points): 3 s on 4 vCPUs (AMD EPYC).", "Together these used 52 vCPU-minutes."]}}